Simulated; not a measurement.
{"formula": "LaBi3Se6", "space_group": "P2_1/m", "property": "point defect", "of": {"defect": "interstitial Bi"}, "method": {"name": "r²SCAN+rVV10 supercell at one k-point, searched from several starting structures in PBEsol, corrected for its size, and set against HSE06's band edges", "program": "VASP 6.6.1, with our DFT code for the band edges and the permittivity, and pydefect 0.10.1 for the correction"}, "notes": ["Charges from +3 to +1 were calculated, in a supercell of 60 atoms whose images lie 12.1 Å apart. There, at one mean-value k-point, away from Γ, VASP relaxed twelve defect structures with PBEsol, and then, with r²SCAN+rVV10, the best at each charge that the defect held. A relaxation stops, often at its first step in the second functional, once it is predicted to gain under 4 meV more in the first or 8 meV in the second, and that gain is counted. One that runs out of steps may have up to 50 meV left. The size correction (after Kumagai and Oba) uses a static permittivity of 24 to 43 by axis.", "The remaining notes are on the crystal's structure and ground state.", "Without spin–orbit coupling, the gap in r²SCAN+rVV10 of a compound of Pb, Bi or Po can be far wider than the real one, as it is in PbTe and Bi₂Te₃.", "With spin–orbit coupling a gap in r²SCAN+rVV10 is usually too narrow, so it needn't be nearer the real one than the gap without."], "caution": "Some of these results are doubtful; see the notes after them.", "structure": {"cell": {"a": 12.213, "b": 4.164, "c": 12.117, "beta": 108.36}, "sites": [["La", "2e", 0.1918, 0.25, 0.0419], ["Bi", "2e", 0.3385, 0.25, 0.4434], ["Bi", "2e", 0.5978, 0.25, 0.1505], ["Bi", "2e", 0.9711, 0.25, 0.6905], ["Se", "2e", 0.1193, 0.25, 0.4758], ["Se", "2e", 0.2439, 0.25, 0.8015], ["Se", "2e", 0.5723, 0.25, 0.3958], ["Se", "2e", 0.6065, 0.25, 0.9229], ["Se", "2e", 0.7701, 0.25, 0.7508], ["Se", "2e", 0.9669, 0.25, 0.1111]], "relaxed_in": "r²SCAN+rVV10", "starting_structure": "a calculated one from the Alexandria database"}, "values": {"host_band_gap_eV": 1.57, "stable_charges": [3, 2, 1, 0], "further_charges_may_be_stable": true, "transition_levels": [{"charges": "+3/+2", "above_valence_band_eV": 0.93, "below_conduction_band_eV": 0.65}, {"charges": "+2/+1", "above_valence_band_eV": 0.96, "below_conduction_band_eV": 0.61}, {"charges": "+1/0", "above_valence_band_eV": 1.57, "below_conduction_band_eV": 0.0, "kind": "shallow donor"}], "formation_energy_with_fermi_level_at_valence_band_top_eV": {"+3": -1.44, "+2": -0.52, "+1": 0.44, "0": 2.01}, "formation_energy_with_fermi_level_in_mid_gap_eV": 0.92, "growth_for_these_energies": {"favours_the_defect": "most", "chemical_potentials_from_elements_at_0_K_eV": {"Bi": 0.0}, "in_equilibrium_with": ["elemental Bi"]}, "opposite_growth": {"chemical_potentials_from_elements_at_0_K_eV": {"Bi": -0.32}, "in_equilibrium_with": ["solid Bi₂Se₃ from the Materials Project", "solid La₂Se₃ (structure by analogy)", "solid La₁₀Se₁₉ from the Materials Project"], "adds_to_formation_energy_eV": 0.32}, "unpaired_electrons": {"+3": 0, "+2": 1, "+1": 0}, "capture_of_a_carrier": {"charge_before": 2, "captures": "hole", "zero_phonon_line_eV": 0.93, "relaxation_energy_eV": 0.36, "mean_phonon_energy_meV": 12, "huang_rhys_factor": 28.7, "classical_barrier_to_nonradiative_capture_eV": 0.23, "emission_peak_if_radiative_eV": 0.57, "emission_width_at_300_K_eV": 0.32}}, "ground_state": {"method": "r²SCAN+rVV10", "program": "our DFT code", "energy_above_hull_meV_per_atom": 3, "magnetic_order": "none"}, "notes_on_the_results": {"notes": ["Aligned by the mean electrostatic potential, HSE06's valence-band top lies 0.18 eV below r²SCAN+rVV10's, and its conduction-band bottom 0.10 eV above r²SCAN+rVV10's, whose gap is 1.29 eV with the supercell's settings. These values leave out spin–orbit coupling, which narrows the ground state's gap by 0.72 eV. Unless it is said below, a deep level stays put while those edges move, so its depth changes by that edge's shift.", "The level (+1/0) is shallow: no supercell had that charge, and a hydrogen-like model with a calculated band mass of 0.48 free-electron masses binds it by under 0.01 eV.", "At a charge of +3, it has 5 Se at 2.78 to 2.94 Å. At a charge of +2, with one unpaired electron and 42% of the atoms' spin on one Bi, it has 6 Se at 2.84 to 3.44 Å. At a charge of +1, it has 5 Se at 2.86 to 3.22 Å and 2 Bi at 3.39 to 3.42 Å.", "These energies put the crystal 3 meV per atom above its competing phases of other formulas, which is within the functional's error, so it is taken as level with them, which narrows the chemical potentials' range or fixes them.", "At a charge of +2 the defect can capture a hole from the valence-band top, which frees 0.93 eV. The atoms then move, by 5.1 amu^½ Å in mass-weighted distance, and give 0.36 eV to phonons, so the emission peaks at 0.57 eV. Of that relaxation, 0.11 eV is the correction for the cell's size, mostly for the ions' polarisation beyond it. The motion and its forces are only those within the cell. By the forces that set off that motion, the phonons' mean energy is 12 meV, and so the Huang–Rhys factor is 29. That makes the band 0.16 eV wide at half its height in the cold, and 0.32 eV at 300 K. The two states' parabolas cross 0.23 eV up, which is the classical barrier to capture without light. Any error in HSE06's gap passes into these energies. Stiff modes rule the phonons' mean energy, so the Huang–Rhys factor is a lower bound. In our tests in GaN, this method's emission peaks were 0.15 to 0.9 eV too low.", "No run was made at a charge of 0, so a deeper state there isn't ruled out. No run was made at a negative charge, since the search stops where PBEsol shows no level of the defect's own for more electrons, so such a state isn't ruled out. The search stops at a charge of +3, though the defect has more electrons to lose. So a level may be missing, and the formation energy too high where the Fermi level is low.", "With the Fermi level less than 0.48 eV above the valence-band top its energy is below zero, so it would form until it had pushed the Fermi level back.", "The charge +2 is stable by only 0.02 eV, which is within this method's error, so it may not be stable at all. Each charge's spin was chosen at a k-point that splits degenerate levels, and in PBEsol unless another came close there, so a higher one may be the true one. Only its likeliest places were calculated, so a lower one may have been missed. Only the nearest neighbours are listed, so longer bonds may be left out.", "The remaining notes are on the crystal's structure and ground state.", "The ground state's band edges weren't searched for again with spin–orbit coupling, so its gap with that may be too wide."], "on_the_method": {"known_error": "This sort of defect wasn't checked systematically, but donors' levels deeper than 0.1 eV were 0.4 eV from measured ones on average, and anion vacancies' 0.6 eV; formation energies were 0.5 eV off for Schottky and Frenkel pairs, nearly all in halides, and a like calculation of neutral oxygen vacancies was 0.8 eV off."}}, "run_times": {"this_property": ["Our DFT code, r²SCAN single point (20 atoms, 18 k-points): 16 s on 4 vCPUs (AMD EPYC).", "Our DFT code, r²SCAN single point (20 atoms, 81 k-points): 19 s on 16 vCPUs (Intel Xeon).", "Our DFT code, r²SCAN single point with band energies, 2 runs (20 atoms, 18 k-points): 16 s (bands at 34 k-points) and 33 s (bands at 67 k-points) on 16 vCPUs (AMD EPYC).", "Our DFT code, r²SCAN single point with band energies, 2 runs (20 atoms): 26 s (18 k-points, bands at 11 k-points) and 33 s (36 k-points, bands at 4 k-points) on 4 vCPUs (AMD EPYC).", "Our DFT code, HSE06 single point with band energies (20 atoms, 36 k-points, bands at 4 k-points): 94 min on 32 vCPUs (AMD EPYC).", "Our DFT code, r²SCAN DFPT Γ-point phonons, permittivity and Born charges with their ground state (20 atoms, 48 k-points, further k-points of its own for the field's response): 6.4 min on 16 vCPUs (AMD EPYC).", "pydefect, finite-size charge corrections, 23 runs: 2 to 4 s each on 4 vCPUs (AMD EPYC), summing to 58 s.", "Its runs, timed or not, include those on the perfect crystal, and any on an element, but not those behind its hull of competing phases."]}}